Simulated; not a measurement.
{"material": "monolayer ZrNCl on In(101)", "family": "contacts to monolayer semiconductors", "design": {"channel": "ZrNCl", "contact": "In", "face": null}, "system": "monolayer ZrNCl on In(101)", "channel": "ZrNCl", "contact": "In", "contact_structure": "body-centred tetragonal", "contact_face": "(101)", "method": "One unstrained sheet on a slab of the contact, relaxed in r²SCAN+rVV10 by our DFT code, with 0.1 eV of Gaussian smearing, from a structure that the learned potential PET-MAD had chosen and relaxed. The free sheet's HSE06 band edges, with spin–orbit shifts from r²SCAN in VASP, are placed by the electrostatic potential at the sheet's innermost atoms. The values are the cells' weighted mean.", "check_against_measurements": {"summary": "Against published spectra of 18 monolayers on clean conductors (such as those of Bruix et al.), hole barriers were 0.20 eV off (root mean square, and 0.64 at worst), and the change from one channel to another 0.13 eV off, while three monolayer transistors' electron barriers (Xing et al. and Liu et al.) were 0.16 to 0.63 eV under the calculated ones. The change from one contact to another is much less sure: in those spectra it was 0.23 eV off, no better than predicting no change (0.20), and in devices, mostly of thicker flakes that were calculated as one sheet, it was 0.34 eV off against 0.42, a gain that rests on one laboratory's series, with only 5 of 14 large calculated changes measured at half their size or more. One more measured contact gave no result, as its relaxation didn't settle. A later comparison, with one spectrum each of MoSSe, WSSe, PtTe₂, phosphorene, arsenene and PbI₂ (such as that of Sakano et al.), was worse: their hole barriers were 0.38 eV off (0.73 for phosphorene), and a change of channel 0.41 eV, against 0.73 for predicting none. Beyond those, only the dichalcogenides of Mo and W, PtSe₂, InSe and GaSe were compared. The other properties, the metallic compounds and most of the other contacts weren't.", "properties": {"electron barrier": {"bar": "missed, with an error of 0.23 eV in a change of contact in spectra, against 0.20 for predicting no change, though it met the bar in devices and, over all the spectra, for a change of channel", "least_change_taken_as_resolved": "0.45 eV"}, "hole barrier": {"bar": "missed, with an error of 0.23 eV in a change of contact in spectra, against 0.20 for predicting no change, though it met the bar in devices and, over all the spectra, for a change of channel", "least_change_taken_as_resolved": "0.45 eV"}}, "failed": {"a barrier's change between two contacts, against spectra": "an error in a change of 0.23 eV, against a bar of 0.40 and 0.20 for predicting no change, though it beat that against devices"}}, "limits": "This is an ideal, clean and static contact to an undoped sheet, unlike a metal that is evaporated straight onto one. The free sheet's edges are moved rigidly, which leaves out the contact's screening of the gap and the mixing of their states. Barriers read from transistors can be far lower. Only pure Fe, Co and Ni have spin, and no charge density wave is looked for, though a contact's free top layer can relax into one. The sheet can shift one thin slab's work function by up to about 0.3 eV.", "definitions": "The electron barrier is the sheet's conduction edge less the Fermi level, and the hole barrier the Fermi level less its valence edge. The spacing is between the two facing planes of atoms. The work of separation parts the two without letting either relax.", "free_sheet": {"structure": "β", "lattice_A": [3.604, 3.604], "ionisation_energy_eV": 7.379, "electron_affinity_eV": 4.498}, "values": {"electron_barrier_eV": 0.152, "hole_barrier_eV": 2.73, "work_function_of_slab_underside_eV": 3.899, "vacuum_level_change_on_adding_sheet_eV": 0.82, "rigid_work_of_separation_J_per_m2": 0.317, "spacing_between_outer_planes_A": 3.358}, "cells": [{"contact_thickness": "4 planes", "contact_strains": [0.0135, -0.0278], "area_A2": 112.46, "weight": 0.5, "values": {"electron_barrier_eV": 0.141, "hole_barrier_eV": 2.74, "work_function_of_slab_underside_eV": 3.789, "vacuum_level_change_on_adding_sheet_eV": 0.927, "rigid_work_of_separation_J_per_m2": 0.336, "spacing_between_outer_planes_A": 3.325}, "largest_force_eV_per_A": 0.015, "structure_from_learned_potential": {"cell_A": [[0.0, 6.242, 0.0], [-18.018, 0.0, 0.0], [0.0, 0.0, 31.756]], "symbols": ["Zr", "Zr", "N", "N", "Cl", "Cl", "Zr", "Zr", "N", "N", "Cl", "Cl", "Zr", "Zr", "N", "N", "Cl", "Cl", "Zr", "Zr", "N", "N", "Cl", "Cl", "Zr", "Zr", "N", "N", "Cl", "Cl", "Zr", "Zr", "N", "N", "Cl", "Cl", "Zr", "Zr", "N", "N", "Cl", "Cl", "Zr", "Zr", "N", "N", "Cl", "Cl", "Zr", "Zr", "N", "N", "Cl", "Cl", "Zr", "Zr", "N", "N", "Cl", "Cl", "In", "In", "In", "In", "In", "In", "In", "In", "In", "In", "In", "In", "In", "In", "In", "In", "In", "In", "In", "In", "In", "In", "In", "In", "In", "In", "In", "In", "In", "In", "In", "In", "In", "In", "In", "In", "In", "In", "In", "In", "In", "In", "In", "In", "In", "In", "In", "In"], "positions_A": [[-14.711, 0.261, 22.958], [-12.91, 1.3, 20.346], [-14.711, 0.26, 20.77], [-12.909, 1.3, 22.495], [-14.714, 2.34, 24.756], [-14.712, 2.341, 18.491], [-16.513, 3.382, 22.958], [-14.713, 4.423, 20.348], [-16.513, 3.38, 20.769], [-14.712, 4.421, 22.496], [-16.516, 5.461, 24.756], [-16.514, 5.463, 18.489], [-11.107, 0.261, 22.958], [-9.306, 1.302, 20.348], [-11.107, 0.261, 20.769], [-9.306, 1.3, 22.495], [-11.111, 2.34, 24.756], [-11.106, 2.345, 18.488], [-12.909, 3.382, 22.958], [-11.109, 4.422, 20.346], [-12.91, 3.381, 20.769], [-11.108, 4.421, 22.494], [-12.912, 5.461, 24.756], [-12.912, 5.464, 18.488], [-7.503, 0.261, 22.958], [-5.704, 1.301, 20.347], [-7.504, 0.259, 20.77], [-5.702, 1.3, 22.495], [-7.507, 2.34, 24.756], [-7.505, 2.34, 18.489], [-9.306, 3.382, 22.958], [-7.506, 4.421, 20.348], [-9.306, 3.381, 20.77], [-7.504, 4.42, 22.495], [-9.309, 5.461, 24.756], [-9.308, 5.462, 18.491], [-3.9, 0.261, 22.957], [-2.101, 1.3, 20.348], [-3.901, 0.259, 20.769], [-2.099, 1.299, 22.495], [-3.904, 2.34, 24.756], [-3.903, 2.34, 18.489], [-5.702, 3.382, 22.957], [-3.9, 4.421, 20.348], [-5.702, 3.381, 20.769], [-3.9, 4.42, 22.495], [-5.705, 5.461, 24.756], [-5.703, 5.464, 18.489], [-0.296, 0.261, 22.957], [1.504, 1.3, 20.347], [-0.298, 0.26, 20.769], [1.505, 1.299, 22.495], [-0.3, 2.34, 24.756], [-0.298, 2.342, 18.49], [-2.098, 3.382, 22.958], [-0.297, 4.422, 20.347], [-2.098, 3.38, 20.77], [-0.297, 4.421, 22.495], [-2.102, 5.46, 24.756], [-2.097, 5.459, 18.489], [-11.914, 0.015, 15.158], [-14.946, 1.541, 15.179], [-5.946, 0.024, 15.176], [-8.939, 1.551, 15.141], [-11.966, 3.136, 15.162], [-14.94, 4.671, 15.136], [0.062, 0.02, 15.153], [-2.923, 1.556, 15.15], [-5.921, 3.142, 15.152], [-8.935, 4.663, 15.175], [-17.936, 3.143, 15.175], [-2.941, 4.677, 15.159], [-10.25, 0.0, 12.396], [-13.253, 1.56, 12.396], [-4.244, 0.0, 12.396], [-7.247, 1.56, 12.396], [-10.25, 3.121, 12.396], [-13.253, 4.681, 12.396], [-16.256, 0.0, 12.396], [-1.241, 1.56, 12.396], [-4.244, 3.121, 12.396], [-7.247, 4.681, 12.396], [-16.256, 3.121, 12.396], [-1.241, 4.681, 12.396], [-8.487, 0.0, 9.733], [-11.49, 1.56, 9.733], [-2.481, 0.0, 9.733], [-5.484, 1.56, 9.733], [-8.487, 3.121, 9.733], [-11.49, 4.681, 9.733], [-14.494, 0.0, 9.733], [-17.496, 1.56, 9.733], [-2.481, 3.121, 9.733], [-5.484, 4.681, 9.733], [-14.494, 3.121, 9.733], [-17.496, 4.681, 9.733], [-6.725, 0.0, 7.0], [-9.728, 1.56, 7.0], [-0.719, 0.0, 7.0], [-3.722, 1.56, 7.0], [-6.725, 3.121, 7.0], [-9.728, 4.681, 7.0], [-12.731, 0.0, 7.0], [-15.734, 1.56, 7.0], [-0.719, 3.121, 7.0], [-3.722, 4.681, 7.0], [-12.731, 3.121, 7.0], [-15.734, 4.681, 7.0]]}, "structure_after_dft": {"cell_A": [[0.0, 6.242, 0.0], [-18.018, 0.0, 0.0], [0.0, 0.0, 31.756]], "symbols": ["Zr", "Zr", "N", "N", "Cl", "Cl", "Zr", "Zr", "N", "N", "Cl", "Cl", "Zr", "Zr", "N", "N", "Cl", "Cl", "Zr", "Zr", "N", "N", "Cl", "Cl", "Zr", "Zr", "N", "N", "Cl", "Cl", "Zr", "Zr", "N", "N", "Cl", "Cl", "Zr", "Zr", "N", "N", "Cl", "Cl", "Zr", "Zr", "N", "N", "Cl", "Cl", "Zr", "Zr", "N", "N", "Cl", "Cl", "Zr", "Zr", "N", "N", "Cl", "Cl", "In", "In", "In", "In", "In", "In", "In", "In", "In", "In", "In", "In", "In", "In", "In", "In", "In", "In", "In", "In", "In", "In", "In", "In", "In", "In", "In", "In", "In", "In", "In", "In", "In", "In", "In", "In", "In", "In", "In", "In", "In", "In", "In", "In", "In", "In", "In", "In"], "positions_A": [[-14.712, 0.26, 22.914], [-12.91, 1.3, 20.309], [-14.712, 0.26, 20.737], [-12.91, 1.3, 22.464], [-14.712, 2.341, 24.72], [-14.71, 2.341, 18.464], [-16.514, 3.381, 22.914], [-14.713, 4.422, 20.31], [-16.514, 3.381, 20.737], [-14.712, 4.421, 22.464], [-16.514, 5.461, 24.72], [-16.515, 5.463, 18.462], [-11.109, 0.26, 22.914], [-9.306, 1.301, 20.31], [-11.108, 0.26, 20.736], [-9.307, 1.3, 22.464], [-11.108, 2.341, 24.72], [-11.107, 2.342, 18.463], [-12.91, 3.381, 22.914], [-11.109, 4.421, 20.309], [-12.911, 3.381, 20.737], [-11.109, 4.421, 22.464], [-12.91, 5.462, 24.72], [-12.913, 5.46, 18.463], [-7.505, 0.26, 22.914], [-5.704, 1.3, 20.309], [-7.505, 0.26, 20.737], [-5.703, 1.3, 22.464], [-7.505, 2.341, 24.72], [-7.505, 2.34, 18.462], [-9.307, 3.381, 22.914], [-7.505, 4.421, 20.309], [-9.307, 3.381, 20.737], [-7.505, 4.421, 22.464], [-9.307, 5.462, 24.72], [-9.308, 5.462, 18.464], [-3.902, 0.26, 22.914], [-2.1, 1.3, 20.31], [-3.902, 0.26, 20.737], [-2.1, 1.3, 22.464], [-3.901, 2.34, 24.72], [-3.904, 2.341, 18.463], [-5.703, 3.381, 22.914], [-3.9, 4.421, 20.31], [-5.703, 3.381, 20.737], [-3.901, 4.421, 22.464], [-5.703, 5.462, 24.72], [-5.701, 5.461, 18.464], [-0.298, 0.26, 22.914], [1.505, 1.3, 20.31], [-0.298, 0.26, 20.737], [1.504, 1.3, 22.464], [-0.297, 2.34, 24.72], [-0.298, 2.339, 18.465], [-2.099, 3.381, 22.914], [-0.298, 4.421, 20.309], [-2.099, 3.38, 20.737], [-0.298, 4.421, 22.464], [-2.099, 5.461, 24.72], [-2.097, 5.461, 18.463], [-12.222, 0.022, 15.134], [-15.254, 1.534, 15.139], [-6.247, 0.029, 15.138], [-9.234, 1.538, 15.139], [-12.25, 3.14, 15.146], [-15.226, 4.659, 15.138], [-0.223, 0.024, 15.146], [-3.212, 1.537, 15.138], [-6.215, 3.146, 15.14], [-9.232, 4.651, 15.137], [-18.245, 3.153, 15.129], [-3.242, 4.662, 15.14], [-10.25, 0.0, 12.418], [-13.253, 1.56, 12.418], [-4.244, 0.0, 12.418], [-7.247, 1.56, 12.418], [-10.25, 3.121, 12.418], [-13.253, 4.681, 12.418], [-16.256, 0.0, 12.418], [-1.241, 1.56, 12.418], [-4.244, 3.121, 12.418], [-7.247, 4.681, 12.418], [-16.256, 3.121, 12.418], [-1.241, 4.681, 12.418], [-8.487, 0.0, 9.793], [-11.49, 1.56, 9.793], [-2.481, 0.0, 9.793], [-5.484, 1.56, 9.793], [-8.487, 3.121, 9.793], [-11.49, 4.681, 9.793], [-14.494, 0.0, 9.793], [-17.496, 1.56, 9.793], [-2.481, 3.121, 9.793], [-5.484, 4.681, 9.793], [-14.494, 3.121, 9.793], [-17.496, 4.681, 9.793], [-6.725, 0.0, 7.117], [-9.728, 1.56, 7.117], [-0.719, 0.0, 7.117], [-3.722, 1.56, 7.117], [-6.725, 3.121, 7.117], [-9.728, 4.681, 7.117], [-12.731, 0.0, 7.117], [-15.734, 1.56, 7.117], [-0.719, 3.121, 7.117], [-3.722, 4.681, 7.117], [-12.731, 3.121, 7.117], [-15.734, 4.681, 7.117]]}}, {"contact_thickness": "5 planes", "contact_strains": [0.0135, -0.0278], "area_A2": 112.46, "weight": 0.5, "values": {"electron_barrier_eV": 0.162, "hole_barrier_eV": 2.719, "work_function_of_slab_underside_eV": 4.01, "vacuum_level_change_on_adding_sheet_eV": 0.713, "rigid_work_of_separation_J_per_m2": 0.299, "spacing_between_outer_planes_A": 3.391}, "largest_force_eV_per_A": 0.024, "structure_from_learned_potential": {"cell_A": [[0.0, 6.242, 0.0], [-18.018, 0.0, 0.0], [0.0, 0.0, 34.537]], "symbols": ["Zr", "Zr", "N", "N", "Cl", "Cl", "Zr", "Zr", "N", "N", "Cl", "Cl", "Zr", "Zr", "N", "N", "Cl", "Cl", "Zr", "Zr", "N", "N", "Cl", "Cl", "Zr", "Zr", "N", "N", "Cl", "Cl", "Zr", "Zr", "N", "N", "Cl", "Cl", "Zr", "Zr", "N", "N", "Cl", "Cl", "Zr", "Zr", "N", "N", "Cl", "Cl", "Zr", "Zr", "N", "N", "Cl", "Cl", "Zr", "Zr", "N", "N", "Cl", "Cl", "In", "In", "In", "In", "In", "In", "In", "In", "In", "In", "In", "In", "In", "In", "In", "In", "In", "In", "In", "In", "In", "In", "In", "In", "In", "In", "In", "In", "In", "In", "In", "In", "In", "In", "In", "In", "In", "In", "In", "In", "In", "In", "In", "In", "In", "In", "In", "In", "In", "In", "In", "In", "In", "In", "In", "In", "In", "In", "In", "In"], "positions_A": [[-14.712, 0.264, 25.738], [-12.911, 1.303, 23.127], [-14.712, 0.263, 23.55], [-12.91, 1.303, 25.275], [-14.716, 2.343, 27.536], [-14.713, 2.344, 21.272], [-16.514, 3.384, 25.738], [-14.714, 4.425, 23.128], [-16.514, 3.383, 23.549], [-14.713, 4.424, 25.276], [-16.518, 5.464, 27.537], [-16.515, 5.466, 21.27], [-11.108, 0.264, 25.738], [-9.307, 1.305, 23.128], [-11.108, 0.263, 23.549], [-9.306, 1.303, 25.276], [-11.112, 2.343, 27.536], [-11.108, 2.348, 21.269], [-12.91, 3.385, 25.737], [-11.11, 4.424, 23.126], [-12.911, 3.384, 23.549], [-11.109, 4.424, 25.275], [-12.913, 5.464, 27.536], [-12.913, 5.467, 21.269], [-7.504, 0.264, 25.738], [-5.705, 1.304, 23.126], [-7.505, 0.262, 23.549], [-5.703, 1.303, 25.275], [-7.508, 2.343, 27.537], [-7.506, 2.343, 21.27], [-9.307, 3.385, 25.738], [-7.507, 4.423, 23.127], [-9.308, 3.384, 23.55], [-7.505, 4.423, 25.275], [-9.31, 5.464, 27.536], [-9.309, 5.465, 21.272], [-3.901, 0.263, 25.738], [-2.102, 1.303, 23.128], [-3.902, 0.262, 23.549], [-2.1, 1.302, 25.275], [-3.904, 2.342, 27.536], [-3.905, 2.343, 21.27], [-5.703, 3.384, 25.738], [-3.901, 4.423, 23.127], [-5.703, 3.384, 23.549], [-3.901, 4.423, 25.275], [-5.706, 5.463, 27.536], [-5.704, 5.466, 21.27], [-0.298, 0.263, 25.738], [1.503, 1.302, 23.127], [-0.298, 0.263, 23.549], [1.504, 1.302, 25.275], [-0.301, 2.342, 27.536], [-0.299, 2.345, 21.27], [-2.099, 3.384, 25.738], [-0.298, 4.424, 23.127], [-2.099, 3.382, 23.549], [-0.298, 4.423, 25.275], [-2.103, 5.463, 27.536], [-2.098, 5.462, 21.27], [-11.953, 0.018, 17.925], [-14.985, 1.533, 17.947], [-5.988, 0.032, 17.944], [-8.981, 1.544, 17.907], [-12.011, 3.141, 17.928], [-14.983, 4.665, 17.902], [0.02, 0.028, 17.921], [-2.964, 1.554, 17.917], [-5.961, 3.149, 17.918], [-8.977, 4.654, 17.942], [-17.977, 3.151, 17.942], [-2.983, 4.674, 17.924], [-10.25, 0.0, 15.16], [-13.253, 1.56, 15.16], [-4.244, 0.0, 15.16], [-7.247, 1.56, 15.16], [-10.25, 3.121, 15.16], [-13.253, 4.681, 15.16], [-16.256, 0.0, 15.16], [-1.241, 1.56, 15.16], [-4.244, 3.121, 15.16], [-7.247, 4.681, 15.16], [-16.256, 3.121, 15.16], [-1.241, 4.681, 15.16], [-8.487, 0.0, 12.453], [-11.49, 1.56, 12.453], [-2.481, 0.0, 12.453], [-5.484, 1.56, 12.453], [-8.487, 3.121, 12.453], [-11.49, 4.681, 12.453], [-14.494, 0.0, 12.453], [-17.496, 1.56, 12.453], [-2.481, 3.121, 12.453], [-5.484, 4.681, 12.453], [-14.494, 3.121, 12.453], [-17.496, 4.681, 12.453], [-6.725, 0.0, 9.747], [-9.728, 1.56, 9.747], [-0.719, 0.0, 9.747], [-3.722, 1.56, 9.747], [-6.725, 3.121, 9.747], [-9.728, 4.681, 9.747], [-12.731, 0.0, 9.747], [-15.734, 1.56, 9.747], [-0.719, 3.121, 9.747], [-3.722, 4.681, 9.747], [-12.731, 3.121, 9.747], [-15.734, 4.681, 9.747], [-4.963, 0.0, 7.0], [-7.966, 1.56, 7.0], [-16.975, 0.0, 7.0], [-1.96, 1.56, 7.0], [-4.963, 3.121, 7.0], [-7.966, 4.681, 7.0], [-10.969, 0.0, 7.0], [-13.972, 1.56, 7.0], [-16.975, 3.121, 7.0], [-1.96, 4.681, 7.0], [-10.969, 3.121, 7.0], [-13.972, 4.681, 7.0]]}, "structure_after_dft": {"cell_A": [[0.0, 6.242, 0.0], [-18.018, 0.0, 0.0], [0.0, 0.0, 34.537]], "symbols": ["Zr", "Zr", "N", "N", "Cl", "Cl", "Zr", "Zr", "N", "N", "Cl", "Cl", "Zr", "Zr", "N", "N", "Cl", "Cl", "Zr", "Zr", "N", "N", "Cl", "Cl", "Zr", "Zr", "N", "N", "Cl", "Cl", "Zr", "Zr", "N", "N", "Cl", "Cl", "Zr", "Zr", "N", "N", "Cl", "Cl", "Zr", "Zr", "N", "N", "Cl", "Cl", "Zr", "Zr", "N", "N", "Cl", "Cl", "Zr", "Zr", "N", "N", "Cl", "Cl", "In", "In", "In", "In", "In", "In", "In", "In", "In", "In", "In", "In", "In", "In", "In", "In", "In", "In", "In", "In", "In", "In", "In", "In", "In", "In", "In", "In", "In", "In", "In", "In", "In", "In", "In", "In", "In", "In", "In", "In", "In", "In", "In", "In", "In", "In", "In", "In", "In", "In", "In", "In", "In", "In", "In", "In", "In", "In", "In", "In"], "positions_A": [[-14.714, 0.262, 25.735], [-12.912, 1.302, 23.129], [-14.714, 0.262, 23.559], [-12.912, 1.302, 25.284], [-14.714, 2.342, 27.54], [-14.712, 2.343, 21.291], [-16.516, 3.383, 25.735], [-14.714, 4.423, 23.13], [-16.516, 3.383, 23.558], [-14.714, 4.423, 25.284], [-16.516, 5.464, 27.54], [-16.516, 5.464, 21.288], [-11.11, 0.262, 25.735], [-9.308, 1.302, 23.13], [-11.11, 0.262, 23.558], [-9.308, 1.302, 25.284], [-11.11, 2.342, 27.54], [-11.11, 2.342, 21.289], [-12.912, 3.382, 25.735], [-11.11, 4.423, 23.129], [-12.912, 3.383, 23.559], [-11.11, 4.423, 25.284], [-12.912, 5.463, 27.54], [-12.913, 5.462, 21.289], [-7.507, 0.262, 25.735], [-5.705, 1.302, 23.129], [-7.507, 0.262, 23.558], [-5.705, 1.302, 25.284], [-7.506, 2.343, 27.539], [-7.506, 2.342, 21.288], [-9.308, 3.383, 25.735], [-7.507, 4.423, 23.129], [-9.308, 3.382, 23.559], [-7.507, 4.423, 25.284], [-9.308, 5.463, 27.54], [-9.31, 5.464, 21.291], [-3.903, 0.262, 25.735], [-2.101, 1.303, 23.13], [-3.903, 0.262, 23.558], [-2.101, 1.302, 25.284], [-3.903, 2.343, 27.539], [-3.905, 2.343, 21.289], [-5.705, 3.383, 25.734], [-3.902, 4.424, 23.13], [-5.705, 3.383, 23.558], [-3.903, 4.423, 25.284], [-5.705, 5.463, 27.539], [-5.703, 5.463, 21.291], [-0.299, 0.262, 25.734], [1.503, 1.302, 23.129], [-0.299, 0.262, 23.558], [1.502, 1.302, 25.284], [-0.299, 2.343, 27.539], [-0.3, 2.342, 21.291], [-2.101, 3.383, 25.735], [-0.299, 4.423, 23.129], [-2.101, 3.383, 23.558], [-0.299, 4.423, 25.284], [-2.101, 5.464, 27.539], [-2.1, 5.463, 21.289], [-11.998, 0.024, 17.901], [-15.022, 1.532, 17.881], [-6.01, 0.035, 17.88], [-9.007, 1.536, 17.912], [-12.018, 3.144, 17.9], [-14.998, 4.656, 17.914], [0.005, 0.028, 17.914], [-2.983, 1.543, 17.904], [-5.991, 3.15, 17.913], [-9.002, 4.652, 17.882], [-18.015, 3.156, 17.878], [-3.014, 4.665, 17.899], [-10.25, 0.0, 15.166], [-13.253, 1.56, 15.166], [-4.244, 0.0, 15.166], [-7.247, 1.56, 15.166], [-10.25, 3.121, 15.166], [-13.253, 4.681, 15.166], [-16.256, 0.0, 15.166], [-1.241, 1.56, 15.166], [-4.244, 3.121, 15.166], [-7.247, 4.681, 15.166], [-16.256, 3.121, 15.166], [-1.241, 4.681, 15.166], [-8.487, 0.0, 12.448], [-11.49, 1.56, 12.448], [-2.481, 0.0, 12.448], [-5.484, 1.56, 12.448], [-8.487, 3.121, 12.448], [-11.49, 4.681, 12.448], [-14.494, 0.0, 12.448], [-17.496, 1.56, 12.448], [-2.481, 3.121, 12.448], [-5.484, 4.681, 12.448], [-14.494, 3.121, 12.448], [-17.496, 4.681, 12.448], [-6.725, 0.0, 9.724], [-9.728, 1.56, 9.724], [-0.719, 0.0, 9.724], [-3.722, 1.56, 9.724], [-6.725, 3.121, 9.724], [-9.728, 4.681, 9.724], [-12.731, 0.0, 9.724], [-15.734, 1.56, 9.724], [-0.719, 3.121, 9.724], [-3.722, 4.681, 9.724], [-12.731, 3.121, 9.724], [-15.734, 4.681, 9.724], [-4.963, 0.0, 6.998], [-7.966, 1.56, 6.998], [-16.975, 0.0, 6.998], [-1.96, 1.56, 6.998], [-4.963, 3.121, 6.998], [-7.966, 4.681, 6.998], [-10.969, 0.0, 6.998], [-13.972, 1.56, 6.998], [-16.975, 3.121, 6.998], [-1.96, 4.681, 6.998], [-10.969, 3.121, 6.998], [-13.972, 4.681, 6.998]]}}], "notes_on_the_results": {"notes": ["in the slab's own method the sheet's conduction edge lies at −0.11 eV from the Fermi level, so with 0.1 eV of smearing electrons enter that band and hold the Fermi level there; the electron barrier uses HSE06's edge with its spin–orbit shift, which lies at +0.26 eV from that one"]}, "run_times": ["starting structure from the learned potential PET-MAD, 2 runs (108 to 120 atoms): 48 to 55 s each on 16 vCPUs (AMD EPYC).", "r²SCAN+rVV10 relaxation in our DFT code, 2 runs (108 to 120 atoms): 419 to 808 s each on 60 vCPUs (AMD EPYC, Intel Xeon).", "r²SCAN+rVV10 single point in our DFT code, 2 runs (108 to 120 atoms): 114 to 183 s each on 60 vCPUs (AMD EPYC).", "r²SCAN+rVV10 single points on the whole and its two parts in our DFT code, 2 runs (108 to 120 atoms): 171 to 201 s each on 60 vCPUs (AMD EPYC)."]}